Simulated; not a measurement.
{"material": "perovskite SrTiO₃ with 1 Mg for Ti and 2 Nb for Ti in 8 formula units, in the lowest arrangement found, stress-free", "wanted": "its permittivity, soft modes and gap, as a capacitor's dielectric", "series": ["perovskite SrTiO₃ with 1 Mg for Ti in 8 formula units, made neutral, in the lowest arrangement found, stress-free: what makes it neutral changes", "perovskite SrTiO₃ with n times 1 Mg for Ti and 2 Nb for Ti, in the lowest arrangement found, stress-free: the share changes", "perovskite SrTiO₃ with 1 M for Ti and 2 Nb for Ti in 8 formula units, in the lowest arrangement found, stress-free: M changes", "perovskite SrTiO₃ with 1 Mg for Ti and 2 M for Ti in 8 formula units, in the lowest arrangement found, stress-free: M changes", "perovskite ATiO₃ with 1 Mg for Ti and 2 Nb for Ti in 8 formula units, in the lowest arrangement found, stress-free: A changes", "perovskite SrMO₃ with 1 Mg for M and 2 Nb for M in 8 formula units, in the lowest arrangement found, stress-free: M changes"], "method": "Plane-wave PAW DFT in VASP 6.6.1 (a patched build, r10), at 0 K and without spin, in a neutral periodic cell, Sr₈Ti₅MgNb₂O₂₄. It has a cutoff of 600 eV, mostly the GW potentials, a correction for Pulay stress, and 8 k-points, moved a quarter of a step off Γ. The learned potential PET-MAD relaxed all 6 distinct arrangements of the added and missing atoms. It then searched for distortions from 190 shaken starts, and PBEsol relaxed its lowest 7 minima and went on from the lowest. The arrangements had two searches, of which the second and longer favoured symmetric ones, and replaced the first only if PBEsol put it 3 meV per formula unit lower. As the cell repeats, its added Mg and Nb atoms form endless sheets of sites under 4 Å apart. Each functional relaxed the atoms and the lattice itself, and went on downhill wherever a vibration at Γ was unstable, alone or with a strain, whose stiffness was taken from the learned potential. So only distortions with this cell's period were tried. Force constants are by central differences: along all 117 directions in PBEsol, and along the soft and polar ones (23 in r²SCAN+rVV10 and 26 in the LDA) in the others, with PBEsol's between the rest. Optical permittivities and Born charges are by perturbation theory, which VASP doesn't have for meta-GGAs. So each permittivity that is labelled r²SCAN+rVV10 has that functional's structure and forces, but PBEsol's optical part and Born charges on that structure. For fields of 1 MV/cm, the atoms are relaxed at fixed strain under the field's forces on their zero-field Born charges, with the symmetry that the field leaves. Gaps are on a finer mesh through Γ. A hybrid's is for the r²SCAN+rVV10 structure, as PBEsol's gap there plus the hybrid's change from it on a coarse mesh. The dielectric-dependent hybrid is PBE0 with its share of exact exchange set to 1 over PBEsol's mean optical permittivity there.", "definitions": "Permittivities are relative and at fixed strain, for one domain with classical ions at 0 K, and have no part from moving walls, hopping defects or carriers. a, b and c are the conventional axes of the ideal perovskite structure, as this cell deforms them. Where it shears them, values along a, b and c are along the three perpendicular directions that lie nearest to them. A mean is a third of the trace. A numerical range is for every force constant being 0.1 eV/Å² stiffer or softer, and a permittivity is given as over a value where a direction that carries a dipole is too flat to resolve. The permittivity between two fields is the change in electric displacement over the change in field, each applied to the relaxed cell. An axis's soft mode is the lowest transverse vibration that gives at least a tenth of the ions' permittivity along it, or else the one that gives most. Where several give about a tenth, a slight change in the forces can change which that is. A negative frequency is an imaginary one. A polar distortion is one that allows a polarisation which the ions on their ideal sites wouldn't, and may be only a dopant's off-centring. Shifts are from the nearest ideal sites, less the anions' mean shift. Their polarisation has no part from the electrons, and includes that of the atoms that move around a dopant or vacancy, which isn't ferroelectricity. Space groups hold within 0.012 Å, and coordinations are Hoppe's effective ones. A cell's framework is the bonds of the cations on Ti's sites, up to 1.3 times each one's mean length. The cell counts as its phase while it keeps most of the ideal framework's bonds, gains few others, and keeps roughly its shape, so it may be tilted, distorted, or rebuilt around a dopant.", "known_errors": ["Against measurements, where the first method is judged by marks that were set beforehand. In these checks alone, a cell with any polar distortion counts as having a 1/ε of 0, since none of the measured crystals is ferroelectric.", "1/ε of titanates and KTaO₃ at room temperature, in r²SCAN+rVV10, PBEsol and the LDA: 5 values are off by a mean 46%, 61% and 32%, or with signs −43%, −61% and −12% (mark 20%). That misses. Scored again afterwards, with each polar cell's own permittivity: 5 values are off by a mean 36%, 42% and 32%, or with signs −33%, −41% and −12%.", "1/ε of rutile, titanates and BaZrO₃ under 50 K, in r²SCAN+rVV10, PBEsol and the LDA: 6 values are off by a mean 32%, 49% and 31%, or with signs −27%, −49% and −2.7% (mark 20%). That misses.", "1/ε between undoped oxides or their axes, in r²SCAN+rVV10, PBEsol and the LDA: 20 changes are off by 23%, 24% and 26% of their mean size (mark 50%); the sign is right in 20, 20 and 20 of 20 (mark 80%). That passes. Scored again afterwards, with each polar cell's own permittivity: 20 changes are off by 24%, 26% and 26% of their mean size; the sign is right in 20, 19 and 20 of 20.", "1/ε with doping or alloying, in rutile, perovskites and MgO, where Al in rutile has only a sign, in r²SCAN+rVV10, PBEsol and the LDA: 7 changes are off by 132%, 122% and 136% of their mean size (mark 50%); the sign is right in 8, 5 and 7 of 10 (mark 80%). That misses. Scored again afterwards, with each polar cell's own permittivity: 7 changes are off by 62%, 72% and 63% of their mean size; the sign is right in 8, 6 and 7 of 10.", "Whether a crystal, alloy or strained film is ferroelectric when cold, in r²SCAN+rVV10, PBEsol and the LDA: it's right in 17, 15 and 17 of 19 (mark 80%). That passes.", "SrTiO₃'s permittivity between ±1 MV/cm at room temperature, from a fit that is probably extrapolated, and which of two directions in rutile a field lowers more, in r²SCAN+rVV10, PBEsol and the LDA: 1 value is off by 39%, 54% and 17%, or with signs 39%, 54% and 17% (mark 30%); the sign is right in 1, 1 and 1 of 1 (mark 100%). That misses.", "Undoped oxides' soft modes at room temperature, in r²SCAN+rVV10, PBEsol and the LDA: 11 values are off by a mean 17%, 27% and 15%, or with signs −14%, −27% and −9% (mark 15%). That misses.", "Undoped oxides' lattice constants at room temperature, in r²SCAN+rVV10, PBEsol and the LDA: 12 values are off by a mean 0.2%, 0.3% and 1.2%, or with signs −0.2%, −0.3% and −1.2% (mark 0.5%). That passes.", "Undoped oxides' optical permittivity, which for the first method is PBEsol's on its structure, in r²SCAN+rVV10, PBEsol and the LDA: 7 values are off by a mean 15%, 16% and 15%, or with signs 15%, 16% and 15% (mark 10%). That misses.", "Undoped oxides' gaps, mostly optical ones, in HSE06, the dielectric-dependent hybrid, r²SCAN+rVV10, PBEsol and the LDA: 18 values are off by a mean 8%, 6%, 29%, 42% and 40%, or with signs −2.6%, 3.0%, −29%, −42% and −40% (mark 10%); 11 changes are off by 38%, 20%, 38%, 48% and 43% of their mean size (mark 50%); the sign is right in 10, 11, 10, 9 and 10 of 11 (mark 80%). That passes.", "Undoped SrTiO₃ is slightly ferroelectric here in r²SCAN+rVV10 and PBEsol, but not in the LDA, so a change that undoes this can raise its permittivity. The real crystal isn't polar even when cold, because of its ions' quantum motion, which is left out here.", "A ferroelectric cell's permittivity is that of one frozen domain. So a dopant or strain that makes it more polar can lower it here, and yet raise it at room temperature, by bringing the Curie point nearer. No such permittivity has a check against measurements.", "A finer k-mesh moved a soft mode's force constant by up to 0.1 eV/Å² in rutile, anatase and SrTiO₃, which is about 3% of a permittivity of 100, and 30% of one of 1,000. Equivalent axes can differ by as much. Four cases were repeated whole on finer meshes, which moved their gaps by under 1%.", "In the first 63 repeats in Quantum ESPRESSO, with other potentials, PBEsol's 1/ε differed by a median 3%. Soft crystals differed more: KTaO₃'s permittivity was about 330 here and 2,500 there, and BaO's 109 and 75.", "A doped cell is one arrangement, and not an average over them. So the arrangement, and the cell's shape, can decide the sign of a change, and of a trend with the share.", "The learned potential slightly favours polar forms. Of the first 135 cells that were searched again from another seed, two ended lower, by 1 and 4 meV per formula unit. "], "doubts": ["Some of these results are doubtful; see the notes after them."], "principal_static_permittivities": {"PBEsol": [90.0, 290, 570], "LDA": [68.7, 298, 327]}, "optical_permittivity_along_a_b_c": {"PBEsol": [5.58, 5.67, 5.65], "LDA": [5.65, 5.73, 5.73]}, "along b (the most polarisable axis in PBEsol)": {"static_permittivity's_numerical_range": {"PBEsol": [410, "no upper bound"], "LDA": [262, 377]}, "permittivity_between_fields_of_±1_MV_per_cm": {"PBEsol": 187, "LDA": 144}, "polarisation_gained_in_each_field_uC_per_cm2": {"PBEsol": [11.69, 21.18], "LDA": [13.05, 12.28]}, "energy_stored_in_each_field_J_per_cm3": {"PBEsol": [4.24, 3.78], "LDA": [4.91, 4.76]}}, "soft_mode_along_a_b_c_per_cm": {"PBEsol": [119, 27, 69], "LDA": [137, 70, 70]}, "its_share_of_the_ions'_permittivity": {"PBEsol": [0.15, 0.12, 0.6], "LDA": [0.3, 0.25, 0.59]}, "the_cell's_lowest_and_highest_optical_vibration_per_cm": {"PBEsol": [27, 826]}, "gap_eV": {"PBEsol": 2.05, "LDA": 1.99, "HSE06": 3.46, "dielectric-dependent hybrid": 3.56}, "dielectric-dependent_hybrid's_share_of_exact_exchange": 0.177, "space_group": {"r²SCAN+rVV10": "P1, with a polar distortion", "PBEsol": "P1, with a polar distortion", "LDA": "P1, with a polar distortion"}, "a_b_c_A": {"PBEsol": [3.964, 3.906, 3.907], "LDA": [3.931, 3.866, 3.866]}, "angles_deg": {"PBEsol": [90.0, 90.0, 90.0], "LDA": [90.0, 90.0, 90.0]}, "volume_per_formula_unit_A3": {"PBEsol": 60.49, "LDA": 58.76}, "polarisation_of_the_ions'_shifts_by_formal_charges_uC_per_cm2": {"PBEsol": 7.5, "LDA": 4.3}, "changes": {"from": "perovskite SrTiO₃, stress-free", "the permittivity between fields of ±1 MV/cm along the most polarisable axis": {"PBEsol": -80.0, "LDA": -51.0, "methods_agree_on_the_sign": "yes"}, "the gap, in eV": {"PBEsol": -0.07, "LDA": 0.01, "HSE06": -0.03, "dielectric-dependent hybrid": 0.14, "methods_agree_on_the_sign": "no"}}, "notes_on_the_results": {"doubts": ["In r²SCAN+rVV10 and PBEsol a vibration that carries a dipole is so soft that the static permittivity along b (the most polarisable axis in PBEsol) is uncertain by more than 20%.", "The functionals differ more than twofold on the static permittivity along b (the most polarisable axis in PBEsol).", "In PBEsol a field of 1 MV/cm seems to switch the cell to another polarisation or form, which may even lie slightly lower, so the permittivity between the fields includes that jump, and may not be reversible.", "In r²SCAN+rVV10, PBEsol and the LDA the cell is polar, so its permittivity may be a frozen ferroelectric's, and far from that at room temperature.", "In r²SCAN+rVV10 and PBEsol a vibration is so flat that the space group, and the directions of any tilts or polarisation, aren't settled."]}, "run_times": ["a search with the learned potential PET-MAD (40 atoms): 286 s on 16 vCPUs (Intel Xeon).", "a search with the learned potential PET-MAD (40 atoms): 423 s on 32 vCPUs (AMD EPYC).", "PBEsol relaxation in VASP, 8 runs (40 atoms): 406 to 751 s each on 32 vCPUs (AMD EPYC, Intel Xeon).", "PBEsol forces on displaced atoms in VASP, 13 runs (40 atoms): 1,147 to 2,295 s each on 32 vCPUs (AMD EPYC, Intel Xeon).", "r²SCAN+rVV10 relaxation in VASP, 2 runs (40 atoms): 801 to 1,713 s each on 32 vCPUs (AMD EPYC).", "PBEsol permittivity and Born charges by perturbation theory in VASP, 2 runs (40 atoms): 1,746 to 2,378 s each on 32 vCPUs (AMD EPYC).", "r²SCAN+rVV10 forces on displaced atoms in VASP, 10 runs (40 atoms): 863 to 1,407 s each on 32 vCPUs (AMD EPYC, Intel Xeon).", "r²SCAN+rVV10 relaxation under constant forces in VASP, 7 runs (40 atoms): 1,003 to 1,919 s each on 32 vCPUs (AMD EPYC, Intel Xeon).", "r²SCAN+rVV10 levels on a fine mesh in VASP (40 atoms): 883 s on 32 vCPUs (AMD EPYC).", "PBEsol relaxation under constant forces in VASP, 2 runs (40 atoms): 873 to 1,093 s each on 32 vCPUs (AMD EPYC).", "PBEsol levels on a fine mesh in VASP, 2 runs (40 atoms): 431 to 791 s each on 32 vCPUs (AMD EPYC, Intel Xeon).", "LDA relaxation in VASP (40 atoms): 808 s on 32 vCPUs (AMD EPYC).", "LDA forces on displaced atoms in VASP, 5 runs (40 atoms): 564 to 2,258 s each on 32 vCPUs (AMD EPYC).", "LDA permittivity and Born charges by perturbation theory in VASP (40 atoms): 1,815 s on 32 vCPUs (AMD EPYC).", "LDA relaxation under constant forces in VASP, 2 runs (40 atoms): 732 to 823 s each on 32 vCPUs (AMD EPYC).", "LDA levels on a fine mesh in VASP (40 atoms): 358 s on 32 vCPUs (Intel Xeon).", "HSE06 single point in VASP (40 atoms): 807 s on 32 vCPUs (AMD EPYC).", "dielectric-dependent hybrid single point in VASP (40 atoms): 1,184 s on 32 vCPUs (AMD EPYC)."]}